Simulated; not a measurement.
{"formula": "Sn2S3", "space_group": "P2_1/m", "property": "spin–orbit splittings at the band edges", "method": {"name": "r²SCAN with spin–orbit coupling", "program": "dft", "known_error": "In our tests on 11 semiconductors with no atom heavier than tellurium, r²SCAN's split-off energies were typically 5% under the measured ones (in Carrier and Wei, arXiv:cond-mat/0403409), while its gaps are usually too narrow, and its spin splittings have had only one test against measurement (Sakano et al., arXiv:1205.3005)."}, "notes": ["The bands, and so the gap, were made self-consistent with spin–orbit coupling, with no atom moved.", "The crystal has an inversion, which with time reversal keeps every level twofold, so no band's spins are split.", "Coordinates of k are in the reciprocal axes of the conventional cell."], "caution": "The crystal's structure or ground state is in some doubt; see the notes after the results.", "structure": {"cell": {"a": 7.651, "b": 3.755, "c": 8.511, "beta": 98.19}, "sites": [["Sn", "2e", 0.1163, 0.25, 0.3408], ["Sn", "2e", 0.6715, 0.25, 0.1319], ["S", "2e", 0.1152, 0.25, 0.8987], ["S", "2e", 0.5564, 0.25, 0.8297], ["S", "2e", 0.7972, 0.25, 0.4401]], "relaxed_in": "r²SCAN+rVV10", "starting_structure": "a calculated one from the Alexandria database"}, "values": {"r²SCAN_gap_without_the_coupling_eV": 0.56, "r²SCAN_gap_with_the_coupling_eV": 0.56, "valence_top_at": "zone-boundary point k = (0, 0, 0.5)", "conduction_bottom_at": "near k = (0.5, 0.47, 0)", "valence_spin_splitting_meV": 0, "valence_spin_splitting_coefficient_α_eV_Å": 0, "conduction_spin_splitting_meV": 0, "conduction_spin_splitting_coefficient_α_eV_Å": 0}, "measured": ["Measured on Sn2S3 (Pnma): band gap 1.1 eV (single crystal, XPS and inverse photoemission).", "Measured on Sn2S3 (Pnma): band gap 1.1 eV (single crystal, 300 K, indirect, XPS and IPES).", "Measured on Sn2S3 (Pnma): band gap 1.14 eV (powder, optical measurement)."], "ground_state": {"method": "r²SCAN+rVV10", "program": "dft", "energy_above_hull_meV_per_atom": 72, "magnetic_order": "none"}, "notes_on_the_results": {"notes": ["Without the coupling, neither edge is a threefold level that lies clear of the other bands, so no split-off energy is given.", "The remaining notes are on the crystal's structure and ground state.", "The crystal lies 72 meV per atom above another structure of this formula, a measured one (COD 9011236) in space group Pnma.", "At its size, the gap in r²SCAN+rVV10 is typically 20 to 40% too narrow, by our tests, and can be under half the real one."]}, "run_times": {"this_property": ["r²SCAN single point, 2 runs (10 atoms): 8 s (36 k-points) and 14 s (150 k-points) on 4 vCPUs (AMD EPYC).", "r²SCAN single point with band energies (10 atoms, 96 k-points, bands at 170 k-points): 8 s on 16 vCPUs (AMD EPYC).", "r²SCAN single point with band energies, 2 runs (10 atoms, 96 k-points): 10 s (bands at 31 k-points) and 11 s (bands at 44 k-points) on 4 vCPUs (AMD EPYC).", "r²SCAN+SOC single point with band energies (10 atoms, 72 k-points, with a search for the band edges over many further k-points): 9 s on 16 vCPUs (AMD EPYC).", "Together these used 7.4 vCPU-minutes."]}}